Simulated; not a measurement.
{"step": "Si–Cl + H₂O → Si–OH + HCl", "site": "a dangling bond on Si, backed by three O", "place": "3.6 Å into the amorphous SiO₂ from interface 2, strained Si₀.₅Ge₀.₅(001) under SiO₂", "stack": "SiO₂ on strained Si₀.₅Ge₀.₅(001)", "series": ["water at one passivated site (at H113, a dangling bond on Si, backed by three O) in a stack of SiO₂ on strained Si₀.₅Ge₀.₅(001), by the passivant", "the step X–Cl + H₂O → X–OH + HCl (X is the site's own atom), at the dangling bonds in a stack of SiO₂ on strained Si₀.₅Ge₀.₅(001)", "X–Cl + H₂O → X–OH + HCl (X is the site's own atom), at the dangling bond that H113 leaves in a stack of SiO₂ on Si(001) (model 3), and in stacks of the same bonding, by the channel's share of Ge"], "model": "The clean cell has 208 atoms and is 10.9 × 10.9 Å in the plane. It repeats 18 Å of Si₀.₅Ge₀.₅ and 12 Å of amorphous SiO₂, with no vacuum. In the plane the Si₀.₅Ge₀.₅ has r²SCAN's lattice constant of Si (a = 5.444 Å). The alloy is ordered, but its atoms that bond to the film's anions are all Si, and so are those that bear H. Its band edges are those of a 16-atom cell, which in r²SCAN lay within 0.06 eV (about 10% of the gap) of the mean of six random 64-atom ones. The film is one small, fully bonded network of about 2.2 g/cm³, which stands in for the glass. The channel's atoms with one, two and three bonds to O number 2, 5 and 2 at interface 1, and 2, 5 and 0 at interface 2. The cell has the bonds of a model of SiO₂ on Si(001). That is one of 48 networks that were annealed by switching bonds under a model of springs, with six H atoms on chosen sorts of site. The learned potential PET-MAD relaxed the lowest, and r²SCAN chose among eight for a low energy, a clean gap, a small field in the channel and a usual density. The cell was aged until 47 anneals and pushes with PET-MAD proposed nothing that r²SCAN put 0.01 eV lower. r²SCAN then relaxed its atoms and its period. A real interface has many local structures, and this is only one. The disorder of so small a cell leaves a built-in field of about 0.5 V/nm in the film, in HSE06, which shifts its levels with depth.", "method": "Plane-wave PAW DFT in our DFT code, with waves that fade out about a cutoff of 510 eV and end at 561, the one k-point (¼, ¼, ¼) and 0.01 eV of Gaussian smearing. A model of springs sketched routes for this step, with its possible partners and the sides from which they meet. A learned potential followed those, and proposed 3 routes. The meta-GGA r²SCAN took a single point at each one's top, and relaxed the ends of each, with all atoms free in a fixed lattice. It ran a climbing-image nudged elastic band of five inner images on 3 of them, and the one with about the lowest top is given, with a preference for the named bonds and for low ends. The screened hybrid HSE06 then relaxed that route's ends and band again. The values in the double range-separated hybrid HISS are single points on HSE06's structures. The values in r²SCAN+rVV10 and the GGA RPBE are single points on r²SCAN's structures. The periodic images of each stage's fitted dipole are removed by this study's own model of layered dielectrics. Every functional's start, top and end were solved with a search for lower electronic states. This is one step at one site of one model, and another mechanism can be lower. The energies have no vibrations, tunnelling or temperature.", "known_errors": "Against 10 measured activation energies of H₂'s reaction with dangling bonds and of the H's loss, with zero-point terms, HSE06 was 0.35 eV off on average (16% of their size). That missed our marks, but beat predicting no change between like cases. The others' mean misses were: HISS 0.36 eV (17%), r²SCAN 0.39 eV (18%). At the Si and Ge of a channel, its barriers counted from H₂ in the gas were on average 0.33 eV too low (21%), and its energies to free an H atom 0.48 eV too high (18%). Some of the measured barriers count from H₂ dissolved in the oxide, which could move that first error by 0.1 eV (6%) either way. Those are all in Si, SiGe, SiC or SiO₂, and no other material's, passivant's or step's energy was checked. In 162 cases drawn at random, a wider search from another seed found a top over 0.1 eV lower in r²SCAN for 11, by up to 1.05 eV (65% of its barrier). In 124 cases, VASP's r²SCAN barrier on the same structures differed by 0.01 eV on average (0.9%). A site alone was relaxed once from the clean stack's structure, with no search for lower forms. ", "notes": ["In r²SCAN another route's start, with the reactants placed otherwise, lies 0.06 eV under this one's, so the barrier from there is that much higher."], "conventions": "The reaction energy is the end's less the start's. Each is this route's own local minimum, with the reactants or the products side by side, and their lowest form can lie well under it. Atoms keep their numbers in the clean stack, but for added ones and the site's own H, which follow those, and z runs across the layers. Each near atom is given in one periodic image, so a bond may cross the cell's edge. An IAO charge is an atom's charge in our DFT code's intrinsic atomic orbitals.", "bonds_in_HSE06": {"broken": ["Si112–Cl209", "O210–H212"], "formed": ["Si112–O210", "Cl209–H212"]}, "barrier_eV": {"HSE06": 1.1, "HISS": 1.21, "r²SCAN": 1.14, "r²SCAN+rVV10": 1.13, "RPBE": 0.99}, "reverse_barrier_eV": {"HSE06": 1.34, "HISS": 1.46, "r²SCAN": 1.34, "r²SCAN+rVV10": 1.31, "RPBE": 1.25}, "reaction_energy_eV": {"HSE06": -0.24, "HISS": -0.25, "r²SCAN": -0.2, "r²SCAN+rVV10": -0.18, "RPBE": -0.26}, "eV over the neutral passivated site alone and H₂O in the gas": {"start": {"HSE06": 0.11, "HISS": 0.01, "r²SCAN": -0.14, "r²SCAN+rVV10": -0.35, "RPBE": 0.59}, "top": {"HSE06": 1.21, "HISS": 1.23, "r²SCAN": 1.0, "r²SCAN+rVV10": 0.79, "RPBE": 1.58}, "end": {"HSE06": -0.13, "HISS": -0.24, "r²SCAN": -0.34, "r²SCAN+rVV10": -0.52, "RPBE": 0.33}}, "agreement_of_the_functionals": {"spread_of_the_barrier": "0.22 eV, or 20% of HSE06's barrier", "all_give_the_reaction_energy_one_sign": true}, "paths": {"HSE06": {"distance_along_it_angstrom": [0.0, 1.82, 3.5, 5.49, 7.23, 9.15, 11.25], "uncorrected_energy_eV": [0.0, 0.43, 1.1, 0.98, 0.31, -0.07, -0.24], "lengths_angstrom": {"Si112–Cl209": [2.04, 2.05, 2.17, 2.61, 3.62, 3.85, 3.83], "Si112–O210": [3.17, 2.9, 1.95, 1.75, 1.64, 1.64, 1.64], "Cl209–H212": [2.88, 2.3, 2.26, 1.81, 1.32, 1.33, 1.33], "O210–H212": [0.96, 0.96, 0.96, 1.03, 1.61, 1.56, 1.57]}}, "r²SCAN": {"distance_along_it_angstrom": [0.0, 1.82, 3.56, 5.71, 7.13, 9.63, 11.79], "uncorrected_energy_eV": [0.0, 0.44, 1.14, 0.96, 0.4, -0.01, -0.2], "lengths_angstrom": {"Si112–Cl209": [2.04, 2.06, 2.19, 2.78, 3.47, 3.85, 3.83], "Si112–O210": [3.18, 2.87, 1.96, 1.73, 1.64, 1.65, 1.64], "Cl209–H212": [2.89, 2.34, 2.27, 1.7, 1.31, 1.34, 1.34], "O210–H212": [0.96, 0.96, 0.97, 1.09, 1.75, 1.56, 1.56]}}}, "hydrogen's_vibrations_in_r²SCAN": {"moving_atoms_with_all_others_held": ["H212"], "harmonic_modes_per_cm": {"start": [445, 1133, 3701], "top": [434, 1089, 3624], "end": [610, 776, 2155]}, "note": "The top's unstable mode needs atoms that are held here, so it isn't among these, and the top's zero-point term keeps a mode too many.", "zero_point_energy_to_add_eV": {"barrier": {"H": -0.008, "D": -0.006}, "reverse_barrier": {"H": 0.1, "D": 0.07}, "reaction_energy": {"H": -0.108, "D": -0.076}}}, "rates": {"about": "Estimates as (kT/h) exp(−barrier/kT), with any zero-point term above, and with no entropy or tunnelling. They are for atoms that already lie as at that end, so the supply of a reactant isn't in them. A barrier under 0.15 eV has none, nor has a path with no top between its ends, or an end that is held or that lies over a dip. The isotope ratio is from the harmonic partition functions of the modes above. An error of 0.1 eV is a factor of 18 at 125 °C, and of 6 at 400 °C.", "forward at 125 °C": {"log10_per_second": {"HSE06": -0.9, "HISS": -2.3, "r²SCAN": -1.4, "r²SCAN+rVV10": -1.3, "RPBE": 0.5}, "spread_in_decades": 2.8, "rate_over_that_with_D_for_every_moving_H": 1.1}, "forward at 400 °C": {"log10_per_second": {"HSE06": 5.0, "HISS": 4.1, "r²SCAN": 4.7, "r²SCAN+rVV10": 4.7, "RPBE": 5.8}, "spread_in_decades": 1.7, "rate_over_that_with_D_for_every_moving_H": 1.0}, "reverse at 125 °C": {"log10_per_second": {"HSE06": -5.3, "HISS": -6.8, "r²SCAN": -5.3, "r²SCAN+rVV10": -4.9, "RPBE": -4.2}, "spread_in_decades": 2.6, "rate_over_that_with_D_for_every_moving_H": 0.4}, "reverse at 400 °C": {"log10_per_second": {"HSE06": 2.4, "HISS": 1.5, "r²SCAN": 2.4, "r²SCAN+rVV10": 2.6, "RPBE": 3.0}, "spread_in_decades": 1.5, "rate_over_that_with_D_for_every_moving_H": 0.6}}, "electrons_in_HSE06": {"gap of Si₀.₅Ge₀.₅, eV": 0.74, "start": {"iao_charges": {"Cl209": -0.31, "O210": -0.78, "H211": 0.39, "H212": 0.4, "Si112": 1.69}}, "top": {"iao_charges": {"Cl209": -0.38, "O210": -0.7, "H211": 0.41, "H212": 0.43, "Si112": 1.67}}, "end": {"iao_charges": {"Cl209": -0.27, "O210": -0.82, "H211": 0.41, "H212": 0.25, "Si112": 1.85}}}, "ends_in_HSE06": {"start": [{"atom": "Cl209", "bonds_angstrom": {"Si112": 2.035}}, {"atom": "O210", "bonds_angstrom": {"H212": 0.959, "H211": 0.96}, "bond_angles_degrees": [104.6]}, {"atom": "H211", "bonds_angstrom": {"O210": 0.96}}, {"atom": "H212", "bonds_angstrom": {"O210": 0.959}}, {"atom": "Si112", "bonds_angstrom": {"O195": 1.604, "O199": 1.611, "O151": 1.624, "Cl209": 2.035}, "bond_angles_degrees": [105.9, 108.8, 109.3, 109.8, 110.9, 112.0]}], "end": [{"atom": "Cl209", "bonds_angstrom": {"H212": 1.327}}, {"atom": "O210", "bonds_angstrom": {"H211": 0.965, "Si112": 1.637}, "bond_angles_degrees": [123.3]}, {"atom": "H211", "bonds_angstrom": {"O210": 0.965}}, {"atom": "H212", "bonds_angstrom": {"Cl209": 1.327}}, {"atom": "Si112", "bonds_angstrom": {"O195": 1.604, "O199": 1.611, "O151": 1.625, "O210": 1.637}, "bond_angles_degrees": [107.1, 107.1, 107.9, 108.2, 111.7, 114.4]}]}, "near_atoms_in_HSE06_angstrom": {"start": {"H212": [0.0, -1.22, -1.07], "O210": [0.35, -1.94, -0.56], "H211": [1.19, -1.61, -0.23], "Cl209": [-0.36, 0.4, 1.28], "Si112": [-1.15, -1.26, 2.16], "O145": [-2.39, -1.48, -1.46], "O195": [-2.03, -2.09, 1.11], "O143": [2.3, -1.84, 1.46], "O151": [0.05, -2.21, 2.72], "O206": [1.74, -1.45, -2.82], "O114": [-1.6, 3.0, -1.18], "O158": [2.04, 2.73, -1.52], "Si121": [-2.55, -2.61, -0.32], "H115": [-1.2, 3.45, -0.42], "Si130": [1.37, -2.98, 2.18], "O172": [1.49, 1.03, -3.54], "O199": [-2.1, -0.72, 3.34], "O163": [4.02, 0.16, 0.68], "O178": [-0.05, 2.95, 3.12], "Si127": [1.54, 2.57, -3.06], "O164": [0.92, -4.14, 1.16], "O192": [-2.46, 0.13, -3.5], "Si140": [3.73, -1.09, 1.68], "O183": [-0.16, -3.45, -2.89], "O202": [2.21, 1.75, 3.52], "O162": [-2.44, 2.98, 1.94], "Si117": [1.36, -2.99, -3.18], "O147": [-1.84, -3.95, -0.84], "Si142": [-1.15, 3.85, 2.37], "Si133": [1.4, 3.12, 3.79], "Si126": [-0.83, -4.57, -1.94], "Si129": [-3.06, 0.13, 4.32], "O198": [2.33, -3.97, -2.35], "O168": [0.32, -5.35, -1.13]}, "top, those over 0.1 Å from the start": {"H212": [0.0, 0.0, 0.0], "O210": [0.19, -0.76, 0.56], "H211": [1.15, -0.94, 0.71], "Cl209": [-2.03, 0.51, 0.85], "Si112": [-1.18, -1.2, 1.89], "O145": [-2.35, -1.6, -1.48], "O195": [-1.93, -2.38, 1.06], "O151": [0.07, -2.06, 2.61], "O206": [1.78, -1.5, -2.69], "O114": [-1.63, 3.1, -1.21], "Si121": [-2.58, -2.74, -0.36], "H115": [-1.22, 3.55, -0.47], "O172": [1.5, 0.97, -3.45], "O199": [-1.96, -0.76, 3.28], "O164": [0.9, -4.03, 1.02], "O183": [-0.16, -3.38, -2.77], "O162": [-2.5, 3.17, 1.98], "O147": [-1.94, -4.1, -0.93], "Si129": [-2.94, 0.09, 4.25]}, "end, those over 0.1 Å from the start": {"H212": [-0.11, 0.43, 0.33], "O210": [-0.22, 0.13, 1.87], "H211": [-0.2, 0.92, 2.42], "Cl209": [-0.15, 0.55, -0.99], "Si112": [-1.02, -1.24, 2.29], "O145": [-2.53, -1.48, -1.49], "O195": [-1.69, -1.84, 0.96], "O151": [0.07, -2.32, 2.81], "O206": [1.79, -1.37, -2.75], "O114": [-1.7, 3.28, -1.16], "O158": [2.12, 2.78, -1.55], "Si121": [-2.47, -2.52, -0.27], "H115": [-1.39, 2.41, -0.89], "O199": [-2.12, -0.82, 3.38], "O178": [-0.01, 2.8, 3.03], "O164": [0.97, -4.06, 1.03], "O183": [-0.07, -3.34, -2.74], "O162": [-2.37, 2.9, 1.89], "Si117": [1.45, -2.92, -3.1], "O147": [-1.76, -3.87, -0.79], "O198": [2.44, -3.86, -2.24]}}, "other_routes_in_r²SCAN": ["Its top lies 0.11 eV under the given one's, and in it Si112–O210 doesn't change as named.", "Its top lies 0.10 eV over the given one's."], "run_times": ["r²SCAN relaxation in our DFT code (208 atoms): 57 s on 16 vCPUs (AMD EPYC).", "r²SCAN single point with a search for lower states in our DFT code, 5 runs (208 to 211 atoms): 113 to 155 s each on 16 vCPUs (AMD EPYC, Intel Xeon 6975P-C).", "sketches of the reaction's routes from a model of springs: 5 s on 2 vCPUs (Intel Xeon).", "searches for saddles and their ends with a learned potential, and not DFT (211 atoms): 23 s on one shared H100.", "r²SCAN single point in our DFT code, 3 runs (211 atoms): 61 to 65 s each on 16 vCPUs (Intel Xeon, Intel Xeon 6975P-C).", "r²SCAN relaxation of a reaction's end in our DFT code, 7 runs (208 to 211 atoms): 66 to 185 s each on 16 vCPUs (AMD EPYC, AMD EPYC 9755).", "r²SCAN elastic band in our DFT code, 3 runs (211 atoms): 890 to 1,540 s each on 16 vCPUs (AMD EPYC, Intel Xeon, Intel Xeon 6975P-C).", "HSE06 relaxation in our DFT code (208 atoms): 292 s on 16 vCPUs (AMD EPYC).", "HSE06 single point with a search for lower states in our DFT code (208 atoms): 31 s on one H200.", "HSE06 relaxation of a reaction's end in our DFT code, 3 runs (208 to 211 atoms): 321 to 472 s each on 16 vCPUs (AMD EPYC, Intel Xeon).", "HSE06 elastic band in our DFT code (211 atoms): 2,949 s on 32 vCPUs (Intel Xeon).", "HSE06 single point with a search for lower states in our DFT code, 3 runs (211 atoms): 34 to 35 s each on one H100.", "HSE06 single point with a search for lower states in our DFT code (208 atoms): 635 s on 32 vCPUs (Intel Xeon).", "HISS single point with a search for lower states in our DFT code, 4 runs (208 to 211 atoms): 49 to 64 s each on one H100.", "HISS single point with a search for lower states in our DFT code (208 atoms): 543 s on 32 vCPUs (AMD EPYC).", "RPBE single point with a search for lower states in our DFT code, 5 runs (208 to 211 atoms): 74 to 143 s each on 16 vCPUs (AMD EPYC, AMD EPYC 9755, Intel Xeon 6975P-C).", "r²SCAN+rVV10 single point with a search for lower states in our DFT code, 5 runs (208 to 211 atoms): 103 to 178 s each on 16 vCPUs (AMD EPYC, AMD EPYC 9755, Intel Xeon 6975P-C).", "r²SCAN displacements of hydrogen in our DFT code, 3 runs (211 atoms): 128 to 287 s each on 16 vCPUs (AMD EPYC, Intel Xeon)."]}